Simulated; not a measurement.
{"material": "Pm-3m PrMg(110) on P4₂/mnm IrO₂(100)", "family": "joints between two conductors", "design": {"substrate": "IrO2", "film": "PrMg", "fit": 1}, "method": "Our DFT code. r²SCAN+rVV10 with PAW at 480 eV and a dipole correction, on two stoichiometric slabs that meet at one interface, in vacuum. Each slab is about 12 Å thick. The learned potential PET-MAD, with D3, thins the strained film, relaxes each slab's far face, and searches the placings of a few stored endings. It moves a magnetic metal, and some other magnets, only as a whole, and those thin as a usual metal does. For up to three pairs of endings, DFT then relaxes up to 6 Å on each side of the interface, with the rest of the film rigid, and the same atoms of each slab alone. The values are those of the pair with the highest work of separation less the cost of its two cuts, which is the potential's less what the bare slabs gain in DFT. The crystals were relaxed once beforehand in VASP's r²SCAN+rVV10, and PET-MAD ranked their faces.", "check_against_measurements": {"summary": "The works were compared with published values for 30 pairs. The 6 pairs of solid elements, whose values rest on estimated surface energies, were 0.27 J/m² off (root mean square), but the 24 of a metal on a carbide, nitride or boride, mostly measured as liquid drops and then raised by 28% (the median by which the solid metals' calculated surface energies exceed their liquids' measured surface tensions), were 1.3 J/m² too high on average, and their differences hardly beat predicting none (1.15 against 1.26 J/m²). The work functions of 41 faces, nearly all of elements, were 0.31 eV off, and 0.11 eV too low on average. Works between other compounds, and the distance, are unchecked. About a fifth of the library was added after this comparison: most of its magnets, ordered alloys and semimetals, every crystal of over 24 atoms, and those with Pr, Nd or a noble gas.", "properties": {"work of separation": {"bar": "missed, with an error in a change of 1.18 J/m², against a bar of 0.45 and 1.44 for predicting no change", "least_change_taken_as_resolved": "1.45 J/m²"}, "contact potential": {"bar": "missed, with an error in a change of 0.41 eV, against a bar of 0.30 and 0.82 for predicting no change", "least_change_taken_as_resolved": "0.45 eV"}}}, "no_result": "In the learned potential PET-MAD the two crystals' atoms mix at once, so the search found no abrupt interface."}